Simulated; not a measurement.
{"formula": "AlNbO4", "space_group": "Pnc2", "property": "electronic permittivity and Born charges", "method": {"name": "HSE06 perturbation theory, with the ions held, on the structure from r²SCAN", "program": "dft", "known_error": "In our tests of HSE06 on 19 crystals without moments, the electronic permittivity was typically 2% from the measured one, and at worst 35% too low."}, "notes": ["The indices and the reflectance, at normal incidence, hold well below the gap and above the vibrations, and the polarisability is by Clausius and Mossotti's relation. A single permittivity is a mean over directions, and the single index and the reflectance follow from the mean electronic permittivity. The principal indices are listed lowest first, and the birefringence is their spread.", "Tensors have x along a and y in the plane of a and b, and a Born tensor is that of the atom at its site's listed position, with a row for each direction of the field. An element's sites are numbered in the structure's order.", "The structure's stability wasn't tested in HSE06.", "The remaining notes are on the crystal's structure and ground state.", "In a wide-gap oxide of Ti, V, Nb, Ta, Mo or W, the gap in r²SCAN is typically 0 to 15% below the measured edge of absorption, by our tests."], "structure": {"cell": {"a": 4.82, "b": 4.601, "c": 5.459}, "sites": [["Al", "2a", 0, 0, 0], ["Nb", "2b", 0.5, 0, 0.3577], ["O", "4c", 0.1741, 0.2341, 0.2687], ["O", "4c", 0.3172, 0.7161, 0.544]], "relaxed_in": "r²SCAN", "starting_structure": "a guess, made by putting other elements into a known structure and scaling its cell"}, "values": {"electronic_permittivity": 4.42, "refractive_index": 2.1, "principal_refractive_indices": [2.047, 2.081, 2.175], "birefringence": 0.128, "reflectance_below_the_gap": 0.126, "electronic_polarisability_Å3_per_formula_unit": 7.7, "electronic_permittivity_tensor": [[4.33, 0, 0], [0, 4.73, 0], [0, 0, 4.19]], "born_charges_e": [{"site": "Al", "mean": 3.55, "tensor": [[4.29, 0.76, 0], [-0.28, 3.36, 0], [0, 0, 2.99]]}, {"site": "Nb", "mean": 6.1, "tensor": [[5.15, -0.5, 0], [0.48, 7.18, 0], [0, 0, 5.96]]}, {"site": "O1", "mean": -2.32, "tensor": [[-2.77, 0.81, -0.31], [0.97, -2.26, -0.05], [-0.29, -0.09, -1.94]]}, {"site": "O2", "mean": -2.5, "tensor": [[-1.95, -0.57, 0.13], [-0.75, -3.01, 1.5], [0.34, 1.39, -2.54]]}]}, "ground_state": {"method": "r²SCAN", "program": "dft", "energy_above_hull_meV_per_atom": 40, "magnetic_order": "none"}, "notes_on_the_results": {"notes": ["The remaining notes are on the crystal's structure and ground state.", "The crystal lies 40 meV per atom above another structure of this formula, one from the Materials Project in space group C2/m."]}, "run_times": {"this_property": ["HSE06 single point (12 atoms, 24 k-points): 24 s on 16 vCPUs (Intel Xeon).", "HSE06 DFPT permittivity and Born charges with their ground state (12 atoms, 24 k-points, further k-points of its own for the field's response): 40 s on 16 vCPUs (Intel Xeon).", "Together these used 17 vCPU-minutes."]}}